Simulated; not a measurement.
{"series": "on hydroxylated α-Al₂O₃(0001), with 15.3 bridging OH per nm²: WF₆ loses one F after another, the first as it arrives from the gas", "what_changes": "the number of ligands already lost", "about": "These values are gathered from the members' own records, and the series may have further members that aren't given here. A pair of members is compared in the methods that have both. The methods disagree on it if two put it in opposite orders, each by more than any stated margin, and it's otherwise too close to tell if one is within that margin. Signs are counted likewise. A percentage is null where the mean size is within the margin. Agreement between methods doesn't show that they're right.", "quantities": [{"quantity": "the barrier from the lowest earlier minimum on the surface to the saddle, in eV", "methods_and_checks": ["Plane-wave PAW DFT on slabs in the DFT code, with no zero-point terms. A learned potential proposed the structures, r²SCAN+rVV10 converged them, and any other method is a single point on those. This sort of step missed our check against measurements. Against 4 measured apparent activation energies, of silanes with silica's OH and of water with Al–CH₃, with zero-point terms added, r²SCAN+rVV10 was off by 0.27 eV on average (31% of their mean size), and too low in 2. On the same structures the error was 0.26 eV (30%) in HSE06-D3(BJ), 0.28 eV (33%) in rev-vdW-DF2, 0.48 eV (56%) in RPBE. Of 5 differences over 0.3 eV between those cases, r²SCAN+rVV10 had the right sign in 3, and was off by 0.45 eV (55%) on average. One reference was measured in supercritical CO₂, and one is our slope through two measured rates. No barrier of a metal precursor, or on a nitride, was checked. As a rough test of energies, one molecule's ligand exchanges in r²SCAN+rVV10 released this share of a whole cycle's measured heat, which includes the film's condensation: 72% for Al₂O₃. RPBE has no dispersion term, so can put a state that dispersion binds, as it does a large adsorbed molecule, far too high. The methods' agreement is therefore also counted without it."], "members": [{"member": "0", "note": "Its own record lists a doubt. Its barrier is out of a deeper well, in which a bond has already changed.", "r²SCAN+rVV10": 0.5, "HSE06-D3(BJ)": 0.35, "rev-vdW-DF2": 0.43, "RPBE": 0.2, "ωB97M-V": 0.47}, {"member": "1", "r²SCAN+rVV10": 1.21, "HSE06-D3(BJ)": 1.39, "rev-vdW-DF2": 1.3, "RPBE": 1.82, "ωB97M-V": 1.35}], "agreement": {"margin": 0.03, "all methods but RPBE": {"on_each_member's_sign": {"agree": 2, "disagree": 0}, "on_each_pair's_order": {"agree": 1, "disagree": 0}}, "all methods": {"on_each_member's_sign": {"agree": 2, "disagree": 0}, "on_each_pair's_order": {"agree": 1, "disagree": 0}}, "HSE06-D3(BJ) against r²SCAN+rVV10": {"on_each_member's_sign": {"agree": 2, "disagree": 0}, "on_each_pair's_order": {"agree": 1, "disagree": 0}, "mean_difference": 0.015, "mean_absolute_difference_as_percent_of_the_mean_size": 19.3, "mean_absolute_difference_in_changes_between_members_as_percent_of_their_mean_size": 46.5}, "rev-vdW-DF2 against r²SCAN+rVV10": {"on_each_member's_sign": {"agree": 2, "disagree": 0}, "on_each_pair's_order": {"agree": 1, "disagree": 0}, "mean_difference": 0.01, "mean_absolute_difference_as_percent_of_the_mean_size": 9.4, "mean_absolute_difference_in_changes_between_members_as_percent_of_their_mean_size": 22.5}, "ωB97M-V against r²SCAN+rVV10": {"on_each_member's_sign": {"agree": 2, "disagree": 0}, "on_each_pair's_order": {"agree": 1, "disagree": 0}, "mean_difference": 0.055, "mean_absolute_difference_as_percent_of_the_mean_size": 9.9, "mean_absolute_difference_in_changes_between_members_as_percent_of_their_mean_size": 23.9}, "RPBE against r²SCAN+rVV10": {"on_each_member's_sign": {"agree": 2, "disagree": 0}, "on_each_pair's_order": {"agree": 1, "disagree": 0}, "mean_difference": 0.155, "mean_absolute_difference_as_percent_of_the_mean_size": 53.2, "mean_absolute_difference_in_changes_between_members_as_percent_of_their_mean_size": 128.2}}}, {"quantity": "the largest rise on the whole way from the reactants to the products, any desorption included, in eV", "methods_and_checks": ["Plane-wave PAW DFT on slabs in the DFT code, with no zero-point terms. A learned potential proposed the structures, r²SCAN+rVV10 converged them, and any other method is a single point on those. This sort of step missed our check against measurements. Against 4 measured apparent activation energies, of silanes with silica's OH and of water with Al–CH₃, with zero-point terms added, r²SCAN+rVV10 was off by 0.27 eV on average (31% of their mean size), and too low in 2. On the same structures the error was 0.26 eV (30%) in HSE06-D3(BJ), 0.28 eV (33%) in rev-vdW-DF2, 0.48 eV (56%) in RPBE. Of 5 differences over 0.3 eV between those cases, r²SCAN+rVV10 had the right sign in 3, and was off by 0.45 eV (55%) on average. One reference was measured in supercritical CO₂, and one is our slope through two measured rates. No barrier of a metal precursor, or on a nitride, was checked. As a rough test of energies, one molecule's ligand exchanges in r²SCAN+rVV10 released this share of a whole cycle's measured heat, which includes the film's condensation: 72% for Al₂O₃. RPBE has no dispersion term, so can put a state that dispersion binds, as it does a large adsorbed molecule, far too high. The methods' agreement is therefore also counted without it."], "members": [{"member": "0", "note": "Its own record lists a doubt. Its barrier is out of a deeper well, in which a bond has already changed.", "r²SCAN+rVV10": 0.93, "HSE06-D3(BJ)": 0.68, "rev-vdW-DF2": 0.74, "RPBE": 0.83, "ωB97M-V": 0.79}, {"member": "1", "r²SCAN+rVV10": 1.21, "HSE06-D3(BJ)": 1.39, "rev-vdW-DF2": 1.3, "RPBE": 1.82, "ωB97M-V": 1.35}], "agreement": {"margin": 0.03, "all methods but RPBE": {"on_each_member's_sign": {"agree": 2, "disagree": 0}, "on_each_pair's_order": {"agree": 1, "disagree": 0}}, "all methods": {"on_each_member's_sign": {"agree": 2, "disagree": 0}, "on_each_pair's_order": {"agree": 1, "disagree": 0}}, "HSE06-D3(BJ) against r²SCAN+rVV10": {"on_each_member's_sign": {"agree": 2, "disagree": 0}, "on_each_pair's_order": {"agree": 1, "disagree": 0}, "mean_difference": -0.035, "mean_absolute_difference_as_percent_of_the_mean_size": 20.1, "mean_absolute_difference_in_changes_between_members_as_percent_of_their_mean_size": 153.6}, "rev-vdW-DF2 against r²SCAN+rVV10": {"on_each_member's_sign": {"agree": 2, "disagree": 0}, "on_each_pair's_order": {"agree": 1, "disagree": 0}, "mean_difference": -0.05, "mean_absolute_difference_as_percent_of_the_mean_size": 13.1, "mean_absolute_difference_in_changes_between_members_as_percent_of_their_mean_size": 100.0}, "ωB97M-V against r²SCAN+rVV10": {"on_each_member's_sign": {"agree": 2, "disagree": 0}, "on_each_pair's_order": {"agree": 1, "disagree": 0}, "mean_difference": 0.0, "mean_absolute_difference_as_percent_of_the_mean_size": 13.1, "mean_absolute_difference_in_changes_between_members_as_percent_of_their_mean_size": 100.0}, "RPBE against r²SCAN+rVV10": {"on_each_member's_sign": {"agree": 2, "disagree": 0}, "on_each_pair's_order": {"agree": 1, "disagree": 0}, "mean_difference": 0.255, "mean_absolute_difference_as_percent_of_the_mean_size": 33.2, "mean_absolute_difference_in_changes_between_members_as_percent_of_their_mean_size": 253.6}}}, {"quantity": "the reaction energy, in eV", "methods_and_checks": ["Plane-wave PAW DFT on slabs in the DFT code, with no zero-point terms. A learned potential proposed the structures, r²SCAN+rVV10 converged them, and any other method is a single point on those. This sort of step missed our check against measurements. Against 4 measured apparent activation energies, of silanes with silica's OH and of water with Al–CH₃, with zero-point terms added, r²SCAN+rVV10 was off by 0.27 eV on average (31% of their mean size), and too low in 2. On the same structures the error was 0.26 eV (30%) in HSE06-D3(BJ), 0.28 eV (33%) in rev-vdW-DF2, 0.48 eV (56%) in RPBE. Of 5 differences over 0.3 eV between those cases, r²SCAN+rVV10 had the right sign in 3, and was off by 0.45 eV (55%) on average. One reference was measured in supercritical CO₂, and one is our slope through two measured rates. No barrier of a metal precursor, or on a nitride, was checked. As a rough test of energies, one molecule's ligand exchanges in r²SCAN+rVV10 released this share of a whole cycle's measured heat, which includes the film's condensation: 72% for Al₂O₃. RPBE has no dispersion term, so can put a state that dispersion binds, as it does a large adsorbed molecule, far too high. The methods' agreement is therefore also counted without it."], "members": [{"member": "0", "note": "Its own record lists a doubt. Its barrier is out of a deeper well, in which a bond has already changed.", "r²SCAN+rVV10": -0.55, "HSE06-D3(BJ)": -0.82, "rev-vdW-DF2": -0.48, "RPBE": 0.14, "ωB97M-V": -0.64}, {"member": "1", "r²SCAN+rVV10": 0.42, "HSE06-D3(BJ)": 0.35, "rev-vdW-DF2": 0.39, "RPBE": 0.41, "ωB97M-V": 0.36}], "agreement": {"margin": 0.03, "all methods but RPBE": {"on_each_member's_sign": {"agree": 2, "disagree": 0}, "on_each_pair's_order": {"agree": 1, "disagree": 0}}, "all methods": {"on_each_member's_sign": {"agree": 1, "disagree": 1}, "on_each_pair's_order": {"agree": 1, "disagree": 0}}, "HSE06-D3(BJ) against r²SCAN+rVV10": {"on_each_member's_sign": {"agree": 2, "disagree": 0}, "on_each_pair's_order": {"agree": 1, "disagree": 0}, "mean_difference": -0.17, "mean_absolute_difference_as_percent_of_the_mean_size": 35.1, "mean_absolute_difference_in_changes_between_members_as_percent_of_their_mean_size": 20.6}, "rev-vdW-DF2 against r²SCAN+rVV10": {"on_each_member's_sign": {"agree": 2, "disagree": 0}, "on_each_pair's_order": {"agree": 1, "disagree": 0}, "mean_difference": 0.02, "mean_absolute_difference_as_percent_of_the_mean_size": 10.3, "mean_absolute_difference_in_changes_between_members_as_percent_of_their_mean_size": 10.3}, "ωB97M-V against r²SCAN+rVV10": {"on_each_member's_sign": {"agree": 2, "disagree": 0}, "on_each_pair's_order": {"agree": 1, "disagree": 0}, "mean_difference": -0.075, "mean_absolute_difference_as_percent_of_the_mean_size": 15.5, "mean_absolute_difference_in_changes_between_members_as_percent_of_their_mean_size": 3.1}, "RPBE against r²SCAN+rVV10": {"on_each_member's_sign": {"agree": 1, "disagree": 1}, "on_each_pair's_order": {"agree": 1, "disagree": 0}, "mean_difference": 0.34, "mean_absolute_difference_as_percent_of_the_mean_size": 72.2, "mean_absolute_difference_in_changes_between_members_as_percent_of_their_mean_size": 72.2}}}]}